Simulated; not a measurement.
{"formula": "C4H10Al3FNO13P3", "space_group": "P-1", "property": "relaxed structure and formation energy", "method": {"name": "r²SCAN+rVV10", "program": "dft", "known_error": "On molecular and organic crystals with hydrogen in our tests, none with a Hubbard U, it put 14 formation energies 0.1 eV per atom below their measured enthalpies, and made volumes 5% too small, on average. Its competing phases and elements may have used any of our builds. Put on one zero, their energies agreed within 0.13 meV per atom in nine of ten, but about one magnetic run in fifty ended in another state."}, "notes": ["The hull is built from a list of measured and predicted phases of these elements, in the same method. Most of those were relaxed by a learned potential and then loosely by DFT, which in a few left the potential's cell as it was.", "The formation energy leaves out zero-point energy, which matters with so much hydrogen, and in our tests those of compounds rich in N–H bonds lay 0.06 to 0.19 eV per atom below their measured enthalpies.", "An organic compound can lie far above the hull and still keep, since its bonds change only over high barriers.", "The groups are judged by their atoms' distances, and leave out bonds to metals.", "A label such as H1 counts that element's sites, in the structure's order.", "Our list of phases has no other structure of this formula, so none was compared.", "The gap in r²SCAN+rVV10 is typically 20 to 30% too narrow, by our tests."], "caution": "Some of these results are doubtful; see the notes after them.", "structure": {"cell": {"a": 9.072, "b": 9.18, "c": 9.276, "alpha": 85.41, "beta": 75.69, "gamma": 89.42}, "sites": [["N", "2i", 0.1489, 0.286, 0.0228], ["H", "2i", 0.0596, 0.7949, -0.0052], ["H", "2i", 0.0028, 0.3696, 0.8908], ["H", "2i", 0.0971, 0.3364, 0.1194], ["H", "2i", 0.0333, 0.153, 0.7363], ["H", "2i", 0.1149, 0.0856, 0.15], ["H", "2i", 0.2386, 0.3494, 0.9611], ["H", "2i", 0.3093, 0.9509, -0.027], ["H", "2i", 0.21, 0.2359, 0.7286], ["H", "2i", 0.2971, 0.1665, 0.1289], ["H", "2i", 0.3732, 0.1166, 0.8633], ["Al", "2i", 0.1351, 0.4334, 0.4181], ["Al", "2i", 0.3736, 0.8433, 0.4243], ["Al", "2i", 0.3893, 0.6216, 0.8463], ["C", "2i", 0.0377, 0.263, 0.931], ["C", "2i", 0.1134, 0.1747, 0.8024], ["C", "2i", 0.2098, 0.1431, 0.0715], ["C", "2i", 0.2736, 0.0586, 0.9365], ["P", "2i", 0.1676, 0.6362, 0.6509], ["P", "2i", 0.3811, 0.6208, 0.1745], ["P", "2i", 0.3741, 0.1809, 0.4062], ["O", "2i", 0.0065, 0.3627, 0.3045], ["O", "2i", 0.1631, 0.0374, 0.8553], ["O", "2i", 0.2304, 0.788, 0.5807], ["O", "2i", 0.2167, 0.6073, 0.7995], ["O", "2i", 0.234, 0.5202, 0.5453], ["O", "2i", 0.2239, 0.2578, 0.4386], ["O", "2i", 0.2698, 0.4981, 0.242], ["O", "2i", 0.353, 0.6828, 0.0248], ["O", "2i", 0.3493, 0.0248, 0.369], ["O", "2i", 0.3708, 0.7488, 0.2704], ["O", "2i", 0.4466, 0.1767, 0.5398], ["O", "2i", 0.4545, 0.4405, 0.8565], ["O", "2i", 0.4865, 0.2551, 0.269], ["F", "2i", 0.0249, 0.6087, 0.4161]], "relaxed_in": "r²SCAN+rVV10", "before_relaxation": {"source": "a measured one from the Crystallography Open Database", "space_group": "P-1", "cell": {"a": 9.162, "b": 9.183, "c": 9.333, "alpha": 86.24, "beta": 77.43, "gamma": 88.45}, "sites": [["N", "2i", 0.156, 0.292, 0.017], ["H", "2i", 0.013, 0.8, 0.046], ["H", "2i", 0.039, 0.345, 0.863], ["H", "2i", 0.095, 0.336, 0.091], ["H", "2i", 0.097, 0.168, 0.7], ["H", "2i", 0.14, 0.111, 0.154], ["H", "2i", 0.232, 0.352, 0.977], ["H", "2i", 0.236, 0.947, 0.003], ["H", "2i", 0.252, 0.212, 0.73], ["H", "2i", 0.305, 0.168, 0.103], ["H", "2i", 0.351, 0.053, 0.906], ["Al", "2i", 0.1367, 0.4349, 0.4124], ["Al", "2i", 0.369, 0.8415, 0.4233], ["Al", "2i", 0.3939, 0.6272, 0.8448], ["C", "2i", 0.075, 0.255, 0.904], ["C", "2i", 0.156, 0.167, 0.774], ["C", "2i", 0.213, 0.151, 0.071], ["C", "2i", 0.245, 0.041, 0.949], ["P", "2i", 0.1689, 0.6454, 0.6411], ["P", "2i", 0.3729, 0.6185, 0.1782], ["P", "2i", 0.3808, 0.1875, 0.3999], ["O", "2i", 0.0031, 0.354, 0.306], ["O", "2i", 0.18, 0.02, 0.827], ["O", "2i", 0.222, 0.795, 0.571], ["O", "2i", 0.2279, 0.621, 0.785], ["O", "2i", 0.2321, 0.527, 0.539], ["O", "2i", 0.235, 0.262, 0.428], ["O", "2i", 0.2495, 0.515, 0.236], ["O", "2i", 0.3505, 0.675, 0.022], ["O", "2i", 0.3592, 0.025, 0.38], ["O", "2i", 0.3614, 0.753, 0.268], ["O", "2i", 0.4632, 0.197, 0.535], ["O", "2i", 0.4697, 0.447, 0.839], ["O", "2i", 0.4864, 0.248, 0.259], ["F", "2i", 0.0122, 0.6125, 0.419]]}}, "values": {"formation_energy_eV_per_atom": -1.711, "energy_above_hull_meV_per_atom": 83, "cohesive_energy_eV_per_atom": 5.11, "band_gap_eV": 5.52, "gap_is_direct": false, "least_direct_gap_eV": 5.53, "density_g_per_cm3": 2.11, "volume_Å3_per_atom": 10.66, "magnetic_order": "none", "covalent_groups_of_non_metals_per_formula_unit": {"C4H10NO": 1, "PO4": 3}, "dimensions_of_bonding": 3, "is_polar": false, "nearest_neighbours_Å": {"N–H": 1.03, "H–C": 1.09, "C–O": 1.42, "P–O": 1.5, "Al–O": 1.71, "Al–F": 1.85}, "neighbours": {"N": "2 H at 1.03 and 1.04 Å (109° apart) and 2 C at 1.50 Å (C–N–C 111°)", "H1, H2, H4, H5, H7, H8, H9 and H10": "1 C at 1.09 to 1.10 Å", "H3": "1 N at 1.04 Å, facing 1 O at 1.75 Å (N–H···O 162°)", "H6": "1 N at 1.03 Å, facing 1 O at 2.11 Å (N–H···O 166°)", "Al1": "4 O at 1.81 to 1.90 Å and 2 F at 1.85 and 1.89 Å [AlO₄F₂ octahedron, angles 80 to 97°]", "Al2 and Al3": "4 O at 1.71 to 1.76 Å [AlO₄ tetrahedron, angles 105 to 116°]", "C1 and C3": "2 H at 1.09 Å (109 to 110° apart), 1 N at 1.50 Å and 1 C at 1.51 Å (N–C–C 109°)", "C2 and C4": "2 H at 1.09 to 1.10 Å (108° apart), 1 O at 1.42 to 1.43 Å and 1 C at 1.51 Å (O–C–C 111 to 112°)", "P1, P2 and P3": "4 O at 1.50 to 1.56 Å", "O1, O3, O4, O5, O6, O7, O8, O9, O10, O11, O12 and O13": "1 P at 1.50 to 1.56 Å and 1 Al at 1.71 to 1.90 Å (P–O–Al 125 to 162°)", "O2": "2 C at 1.42 and 1.43 Å (110° apart)", "F": "2 Al at 1.85 and 1.89 Å (100° apart)"}, "shortest_distances_of_other_pairs_Å": {"Al–Al": 2.86}, "lowest_mixture_of_other_formulas": [{"formula": "AlPO4", "space_group": "P3_221", "share_of_atoms": 0.3, "formation_energy_eV_per_atom": -2.888, "structure_is_from": "the Materials Project"}, {"formula": "(NH4)3Al2(PO4)3", "space_group": "C2/c", "share_of_atoms": 0.229, "formation_energy_eV_per_atom": -1.709, "structure_is_from": "the Materials Project"}, {"formula": "AlPO4·2H2O", "space_group": "Pbca", "share_of_atoms": 0.171, "formation_energy_eV_per_atom": -2.01}, {"formula": "CH4", "space_group": "I-43m", "share_of_atoms": 0.143, "formation_energy_eV_per_atom": -0.258, "structure_is_from": "the Materials Project"}, {"formula": "C", "share_of_atoms": 0.086}, {"formula": "NH4AlF4", "space_group": "P4_2/mbc", "share_of_atoms": 0.071, "formation_energy_eV_per_atom": -2.181, "structure_is_from": "the Materials Project"}], "energy_above_that_mixture_meV_per_atom": 83}, "measured": ["Measured at an unlisted temperature: a = 9.162 Å, b = 9.183 Å, c = 9.333 Å, α = 86.24°, β = 77.43° and γ = 88.45° (Harding and Kariuki, Acta Crystallographica C, 1994; COD 2009790). The relaxed volume is 2.4% smaller. In the measured cell, the relaxed fractional coordinates put the farthest atom 0.69 Å from its measured place.", "Measured: volume 10.92 Å³/atom (293 K, diffraction)."], "notes_on_the_results": {"notes": ["DFT reaches this structure both by itself and after a learned potential has taken the relaxation's first steps. No distortion of lower symmetry was looked for, except any that an order of spins or orbitals brings, so the crystal may be unstable against one.", "The crystal's relaxation moved far from the starting structure.", "Through its 4 O and 2 F, Al1 shares an edge with 1 Al, and corners with 4 P. Through their 4 O, Al2 and Al3 each share corners with 4 P. Through its 4 O, each P shares corners with 4 Al. That count leaves out N and C.", "The formation energy is relative to N₂ molecules, H₂ molecules, fcc Al, graphite, black P (measured enthalpies usually start from red P or else from white P, which lies higher), O₂ molecules and F₂ molecules.", "No moments survive from a start with parallel spins.", "The band gap is indirect, from the zone-boundary point k = (0, 0, 0.5) to Γ. The least direct gap lies at Γ. Here k is in the reciprocal axes of the conventional cell."]}, "run_times": {"relaxation_and_ground_state": ["The learned potential PET-MAD, first guess at the structure, which DFT may not use (70 atoms): 52 s on 4 vCPUs (AMD EPYC).", "r²SCAN+rVV10 single point, 2 runs (70 atoms, 18 k-points, spin-polarised): 24 s each on 16 vCPUs (AMD EPYC).", "r²SCAN+rVV10 relaxation, 3 runs (70 atoms): from 28 s (12 k-points, 10 steps) to 50 s (18 k-points, 12 steps) on 16 vCPUs (AMD EPYC), summing to 1.9 min.", "r²SCAN+rVV10 single point with band energies, 2 runs (70 atoms, 18 k-points): 16 s (bands at 14 k-points) and 49 s (bands at 68 k-points) on 16 vCPUs (AMD EPYC).", "Together these used 63 vCPU-minutes."]}}